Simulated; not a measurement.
{"formula": "CaAl2Te4", "space_group": "P4/nbm", "property": "phonon spectrum", "method": {"name": "harmonic phonons by finite displacements in r²SCAN+rVV10", "program": "The DFT code for the forces and phonopy 4.13 for the interpolation, with our own scripts for the force constants and sums", "known_error": "In our tests of r²SCAN on insulators without moments, the highest optical frequency at Γ, without any longitudinal shift, was typically 1.3% from the measured one (91 crystals) and the entropy at 298 K 1.2% (62), with nine in ten within about 6 and 4%, but one soft polar mode was 30% too low."}, "notes": ["The force constants are from frozen waves at 6 distinct wavevectors, on a superlattice that is at least 13 Å across.", "The LO–TO splitting is from Born charges and ε∞ found by perturbation theory with r²SCAN.", "The sums over the modes are given whether or not the crystal survives to each temperature, and leave out anharmonicity and thermal expansion.", "An instability between the calculated wavevectors could be missed, as could a weak one to a uniform strain.", "The Debye temperature is that of a Debye spectrum with the same mean frequency, and can lie far from the usual one, which rests on the sound waves.", "The dispersion's lines are in the reciprocal axes of the conventional cell, and run from Γ up to the wave that doubles the primitive cell. A point with * is interpolated, which is least sure for the lowest branches, and can make a real mode imaginary. At ζ = 0 the longitudinal modes have their shift for that direction.", "The values leave out spin–orbit coupling.", "The remaining notes are on the crystal's structure and ground state.", "The gap in r²SCAN+rVV10 is typically 20 to 30% too narrow, by our tests.", "With spin–orbit coupling a gap in r²SCAN+rVV10 is usually too narrow, so it needn't be nearer the real one than the gap without."], "values": {"has_imaginary_modes": false, "highest_frequency_cm-1": 373, "optical_frequencies_at_gamma_cm-1": [46, 57, 70, 70, 71, 72, 73, 73, 80, 80, 84, 84, 87, 87, 89, 90, 93, 118, 122, 122, 123, 123, 123, 123, 136, 150, 152, 263, 263, 264, 264, 289, 289, 310, 310, 337, 337, 352, 373], "frequencies_at_zone_boundary_cm-1": {"M": [36, 36, 50, 50, 52, 52, 63, 63, 70, 70, 72, 72, 80, 80, 84, 84, 92, 92, 105, 105, 114, 114, 122, 122, 124, 124, 145, 145, 154, 154, 262, 262, 264, 264, 289, 289, 314, 314, 330, 330, 363, 363], "X": [39, 39, 41, 41, 54, 54, 61, 61, 76, 76, 80, 80, 80, 80, 84, 84, 84, 84, 99, 99, 116, 116, 122, 122, 126, 126, 141, 141, 151, 151, 263, 263, 264, 264, 289, 289, 322, 322, 334, 334, 361, 361], "Z": [40, 40, 53, 53, 61, 62, 65, 65, 65, 67, 67, 69, 78, 83, 84, 89, 89, 94, 96, 96, 103, 106, 123, 123, 126, 126, 140, 145, 147, 148, 265, 265, 266, 266, 319, 320, 320, 324, 324, 335, 349, 356], "A": [47, 47, 55, 55, 59, 59, 66, 66, 67, 67, 72, 72, 78, 78, 86, 86, 93, 93, 100, 100, 101, 101, 121, 121, 129, 129, 143, 143, 145, 145, 264, 264, 267, 267, 322, 322, 323, 323, 327, 327, 342, 342], "R": [50, 50, 53, 53, 59, 59, 67, 67, 71, 71, 71, 71, 79, 79, 85, 85, 91, 91, 97, 97, 98, 98, 125, 125, 127, 127, 144, 144, 145, 145, 266, 266, 266, 266, 319, 319, 323, 323, 331, 331, 342, 342]}, "dispersion_cm-1": {"(ζ, 0, 0)": {"ζ = 0": [0, 0, 0, 46, 57, 70, 70, 71, 72, 73, 73, 80, 80, 84, 85, 87, 87, 89, 91, 93, 118, 122, 122, 123, 123, 123, 136, 150, 151, 152, 263, 264, 264, 265, 289, 289, 310, 332, 337, 337, 352, 373], "ζ = 1/4*": [21, 21, 30, 46, 56, 62, 65, 67, 72, 75, 79, 81, 81, 82, 84, 85, 87, 88, 95, 95, 116, 120, 120, 122, 123, 131, 133, 148, 150, 152, 263, 263, 264, 265, 289, 289, 313, 332, 333, 336, 354, 369], "ζ = 1/2": [39, 39, 41, 41, 54, 54, 61, 61, 76, 76, 80, 80, 80, 80, 84, 84, 84, 84, 99, 99, 116, 116, 122, 122, 126, 126, 141, 141, 151, 151, 263, 263, 264, 264, 289, 289, 322, 322, 334, 334, 361, 361]}, "(ζ, ζ, 0)": {"ζ = 0": [0, 0, 0, 46, 57, 70, 70, 71, 72, 73, 73, 80, 80, 84, 85, 87, 87, 89, 91, 93, 118, 122, 122, 123, 123, 123, 136, 150, 151, 152, 263, 264, 264, 265, 289, 289, 310, 332, 337, 337, 352, 373], "ζ = 1/4*": [16, 30, 48, 48, 55, 58, 59, 67, 69, 72, 79, 80, 82, 82, 82, 83, 87, 90, 97, 99, 118, 119, 121, 122, 122, 131, 136, 148, 151, 152, 263, 263, 264, 265, 289, 289, 313, 327, 332, 334, 357, 367], "ζ = 1/2": [36, 36, 50, 50, 52, 52, 63, 63, 70, 70, 72, 72, 80, 80, 84, 84, 92, 92, 105, 105, 114, 114, 122, 122, 124, 124, 145, 145, 154, 154, 262, 262, 264, 264, 289, 289, 314, 314, 330, 330, 363, 363]}, "(0, 0, ζ)": {"ζ = 0": [0, 0, 0, 46, 57, 70, 70, 71, 72, 73, 73, 80, 80, 84, 84, 87, 87, 89, 91, 98, 118, 122, 123, 123, 123, 123, 125, 136, 150, 152, 263, 263, 264, 264, 289, 310, 310, 333, 337, 337, 352, 373], "ζ = 1/4*": [26, 26, 52, 52, 58, 58, 61, 69, 69, 70, 70, 77, 77, 86, 86, 86, 92, 92, 92, 95, 101, 119, 121, 121, 126, 126, 137, 138, 148, 151, 264, 264, 266, 266, 301, 314, 314, 332, 332, 338, 347, 367], "ζ = 1/2": [40, 40, 53, 53, 61, 62, 65, 65, 65, 67, 67, 69, 78, 83, 84, 89, 89, 94, 96, 96, 103, 106, 123, 123, 126, 126, 140, 145, 147, 148, 265, 265, 266, 266, 319, 320, 320, 324, 324, 335, 349, 356]}}, "density_of_states": {"bin_width_cm-1": 20, "percent_of_modes": [0, 2, 10, 19, 16, 5, 12, 7, 0, 0, 0, 0, 0, 10, 2, 4, 8, 3, 1]}, "mean_frequency_cm-1": 152, "mean_frequency_by_element_cm-1": {"Ca": 111, "Al": 279, "Te": 99}, "debye_temperature_of_the_mean_frequency_K": 292, "widest_gap_cm-1": 108, "branch_groups": [{"branches": 30, "range_cm-1": [0, 154], "kinetic_energy_percent": {"Te": 75, "Ca": 20}}, {"branches": 4, "range_cm-1": [262, 267], "kinetic_energy_percent": {"Al": 88, "Te": 12}}, {"branches": 8, "range_cm-1": [289, 373], "kinetic_energy_percent": {"Al": 88, "Te": 11}}], "zero_point_energy_meV_per_atom": 28.3, "vibrational_free_energy_meV_per_atom": {"50 K": 27, "100 K": 21, "200 K": -3, "298 K": -39, "600 K": -190, "1000 K": -450}, "vibrational_entropy_J_per_K_mol_atoms": {"50 K": 6.6, "100 K": 16.3, "200 K": 30.0, "298 K": 39.1, "600 K": 55.9, "1000 K": 68.5}, "isochoric_heat_capacity_J_per_K_mol_atoms": {"50 K": 10.7, "100 K": 17.1, "200 K": 22.0, "298 K": 23.5, "600 K": 24.5, "1000 K": 24.8}, "isochoric_specific_heat_at_298_K_J_per_g_K": 0.272, "mean_on_site_force_constant_N_per_m": {"Ca": 32, "Al": 135, "Te": 101}, "rms_displacement_along_one_axis_at_298_K_Å": {"Ca": 0.148, "Al": 0.112, "Te": 0.114}, "rms_displacement_along_one_axis_at_0_K_Å": {"Ca": 0.065, "Al": 0.054, "Te": 0.042}, "rms_displacement_by_axis_at_298_K_Å": {"Ca": {"c": 0.163, "perpendicular to c": 0.14}, "Al": {"c": 0.094, "perpendicular to c": 0.121}, "Te": {"c": 0.104, "perpendicular to c": 0.118}}}, "structure": {"origin_choice": 2, "cell": {"a": 8.08, "c": 6.703}, "sites": [["Ca", "2a", 0.25, 0.25, 0], ["Al", "2c", 0.75, 0.25, 0], ["Al", "2d", 0.75, 0.25, 0.5], ["Te", "8m", 0.0725, 0.9275, 0.2474]], "relaxed_in": "r²SCAN+rVV10", "starting_structure": "a calculated one, made by putting other elements into a structure from the Materials Project or the Crystallography Open Database and relaxing it with the learned potential PET-OMat"}, "ground_state": {"method": "r²SCAN+rVV10", "program": "dft", "energy_above_hull_meV_per_atom": 7, "magnetic_order": "none"}, "notes_on_the_results": {"notes": ["The optical frequencies at Γ are without the shift of the longitudinal modes, which takes none above the highest.", "The zone's boundary is listed only where a wave doubles the cell. The softest mode there has 90% of its kinetic energy on Te, and moves the atoms mostly perpendicular to c."]}, "run_times": {"this_property": ["r²SCAN+rVV10 single point (14 atoms, 64 k-points): 21 s on 4 vCPUs (AMD EPYC).", "r²SCAN+rVV10 single point, 35 runs: from 11 s (14 atoms, 64 k-points) to 38 s (28 atoms, 32 k-points) on 16 vCPUs (AMD EPYC), summing to 16 min.", "r²SCAN DFPT permittivity and Born charges with their ground state (14 atoms, 36 k-points, further k-points of its own for the field's response): 37 s on 16 vCPUs (AMD EPYC).", "phonopy, phonon spectrum and thermal properties from given force constants (14 atoms): 2 s on 4 vCPUs (AMD EPYC).", "phonopy, phonon density of states from given force constants (14 atoms): 1 s on 4 vCPUs (AMD EPYC).", "phonopy, phonon dispersion from given force constants (14 atoms): 1 s on 4 vCPUs (AMD EPYC).", "Together these used 4.5 vCPU-hours."]}}